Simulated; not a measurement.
{"kind": "a ferroelectric domain wall's energy and its barrier to moving", "material": "MgSe", "phase": "wurtzite (P6₃mc), whose non-polar parent has flat hexagonal layers. That phase is assumed, and needn't be the stable one, nor switch in practice", "condition": "a bulk crystal strained across its polar axis, by +3% in both directions, with c relaxed, as in a film", "wall": "180° wall on (31-40), an IDB* with a kink every 3½ cells, whose step moves those kinks", "method": "Plane-wave PAW DFT at 0 K, with no applied field and no zero-point energy, in our DFT code, whose builds are named with the runs below. The main method is r²SCAN+rVV10, on whose forces the structures were relaxed. The periodic cell has 140 sites and two walls, and is 36 Å long. Its first two vectors are the single domain's, and its third was free, under that domain's own stress, so that the energies are enthalpies. The two domains were joined at a plane and relaxed, from 3 starts. The learned potential PET-MAD then relaxed 15 shaken or shifted copies of one wall, and DFT tried 1 of the other forms that it found. The step is a climbing elastic band of 7 images, on which one wall moves by 1.04 Å to its next like place, everywhere at once. PET-MAD relaxed 4 starting paths, and DFT 1 of them, with steps that the potential proposed. All that was done again in r²SCAN and PBEsol, each from its own relaxed crystal. The values in LDA and HSE06 are single points on the main method's structures, stretched to each one's own lattice, which tend to agree better than separate relaxations would. Our DFT code's energies are on a 3×2×1 k-mesh through Γ, where the relaxations had it shifted, at a cutoff of 450 eV (300 in HSE06). Its search for lower electronic states was on for each of those points, which were closed shells, without spin. A real wall moves far more easily, by small nuclei and with the help of heat.", "numerical_checks": "In a few early wurtzites and PbTiO₃, VASP's wall energies and barriers on the same structures lay within 3% of these. In 19 walls a search three times as wide changed no energy by over 0.1%, and lowered no barrier by over 3.4 mJ/m² (7%). In short cells of 17 wurtzites and PbTiO₃ the RPA's wall energies lay 3 to 14% over r²SCAN's, and its barriers within 9%. In AgI, CuI and CuBr its energies were 25 to 290% higher, and its barriers up to 41%. In nine fluorites its energies lay within 3%, but for the Pbca wall's, which were about 10 mJ/m² (35 to 71%) lower, and its barriers were up to 54% higher. In longer cells GaN's values moved by under 1%, and the energy and barrier of PbTiO₃'s 90° wall by 1.5 and 11%.", "series": ["The 180° wall on (31-40), an IDB* with a kink every 3½ cells, whose step moves those kinks, in bulk MgSe that is strained across its polar axis, changing the biaxial strain"], "lab_check": "No measured barrier or binding energy was found, nor any directly measured wall energy, so those are unchecked. The main method met five of six marks on walls' structure and gap, which were set beforehand. At GaN's (10-10) wall one domain's Ga layers lie 7.5 pm along c from the other's N layers, against a measured 8 ± 1 (7% less), and the wall expands by 4.7 pm, against 0 ± 4, which is the miss (1.7% of the planes' spacing; Labat et al., doi:10.1021/acsnano.5b03857). That plane is lower than (11-20), as is seen. The gap there is unchanged within 0.4%, where luminescence suggests a fall of 0.55% (arXiv:1607.04036). That met its mark only barely, so small changes of a gap shouldn't be trusted. In GaN with 31% Sc, the steps between facing columns are 2% larger for the metals, and 15% smaller for N, than those imaged in a film that its authors modelled at that share (arXiv:2312.08645).", "wall_energy_mJ_per_m2": {"r²SCAN+rVV10": 68.1, "r²SCAN": 62.1, "PBEsol": 59.4, "LDA": 66.7, "HSE06": 58.2}, "barrier_to_one_step_mJ_per_m2": {"r²SCAN+rVV10": 32.3, "r²SCAN": 33.0, "PBEsol": 27.4, "LDA": 29.0, "HSE06": 31.9}, "agreement": "The methods agree on the sign of the wall's energy, and span 15% of the largest value. The methods agree on the sign of the barrier, and span 17% of the largest value.", "frame": "The wall lies in the xy plane, with the domain A above it and B below, and a step moves it upwards, so that B grows. From the non-polar parent, A's cations are shifted against its anions towards +x, and B's towards −x, and at a 90° wall both towards +z as well. A row is a line of atoms along x.", "in_r²SCAN+rVV10": {"single_domain": {"lattice_Å": {"a": 4.335, "c": 6.586}, "tensile_stress_GPa": {"a": 2.3, "c": 0.0}, "change_of_polarisation_as_the_wall_passes_by_Berry_phases_µC_per_cm2": 89.6}, "expansion_across_the_wall_pm": 7, "offset_of_A's_cation_lattice_from_B's_along_x_and_y_pm": [102, 0], "rows_across_the_wall": {"columns": "element, height above the wall (Å), shift along x (Å) from the middle of its three anions in the basal plane and the two along c", "rows": ["Mg -8.5 -0.710", "Mg -8.2 -0.710", "Mg -7.5 -0.710", "Mg -7.1 -0.709", "Mg -6.4 -0.712", "Mg -6.1 -0.708", "Mg -5.4 -0.713", "Mg -5.0 -0.710", "Mg -4.3 -0.713", "Mg -4.0 -0.703", "Mg -3.3 -0.705", "Mg -3.0 -0.695", "Mg -2.3 -0.628", "Mg -1.9 -0.696", "Mg -1.2 -0.629", "Mg -0.9 -0.618", "Mg -0.2 -0.620", "Mg 0.2 0.620", "Mg 0.9 0.618", "Mg 1.2 0.629", "Mg 1.9 0.696", "Mg 2.3 0.628", "Mg 2.9 0.695", "Mg 3.3 0.705", "Mg 4.0 0.703", "Mg 4.3 0.713", "Mg 5.0 0.710", "Mg 5.4 0.713", "Mg 6.1 0.708", "Mg 6.4 0.712", "Mg 7.1 0.709", "Mg 7.5 0.710", "Mg 8.2 0.710", "Mg 8.5 0.710"]}, "bonds_and_charges": {"about": "An ion's neighbours are the counter-ions within 1.27 times the mean of its three shortest bonds.", "in_a_domain": {"Mg": {"ions_by_number_of_neighbours": {"4": 2}, "shortest_mean_longest_bond_Å": [2.583, 2.597, 2.602], "least_and_most_Bader_charge": [1.66, 1.66]}, "Se": {"least_and_most_Bader_charge": [-1.66, -1.66]}}, "within_2.9_Å_of_the_wall": {"Mg": {"ions_by_number_of_neighbours": {"4": 10}, "shortest_mean_longest_bond_Å": [2.583, 2.599, 2.613], "least_and_most_Bader_charge": [1.66, 1.66]}, "Se": {"least_and_most_Bader_charge": [-1.66, -1.66]}}, "the_same_at_the_top_of_the_step": {"Mg": {"ions_by_number_of_neighbours": {"4": 11}, "shortest_mean_longest_bond_Å": [2.562, 2.61, 3.237], "least_and_most_Bader_charge": [1.66, 1.66]}, "Se": {"least_and_most_Bader_charge": [-1.66, -1.65]}}}, "step": {"wall's_area_in_the_cell_Å2": 102.9, "images'_energies_meV": [0, 101, 207, 153, 95, 154, 207, 100, 0], "share_of_the_step's_dipole_by_formal_charges": [0.0, 0.11, 0.28, 0.4, 0.5, 0.59, 0.72, 0.88, 1.0], "furthest_move": "Mg, by 1.01 Å", "order": "The cell's 2 moving rows go one after another.", "field_that_would_tilt_every_image_below_the_start_to_first_order_MV_per_cm": 15.0}}, "in_r²SCAN": {"lattice_Å": {"a": 4.349, "c": 6.617}, "tensile_stress_GPa": {"a": 2.3, "c": 0.0}, "change_of_polarisation_as_the_wall_passes_by_Berry_phases_µC_per_cm2": 89.7}, "in_PBEsol": {"lattice_Å": {"a": 4.347, "c": 6.546}, "tensile_stress_GPa": {"a": 1.9, "c": 0.0}, "change_of_polarisation_as_the_wall_passes_by_Berry_phases_µC_per_cm2": 87.7}, "band_edges": {"about": "On the k-mesh, with the potentials lined up in the middles of the domains.", "r²SCAN+rVV10": {"gap_of_a_single_domain_eV": 2.962, "gap_of_the_cell_with_walls_eV": 2.927, "shifts_of_its_valence_and_conduction_edges_eV": [0.04, 0.0]}, "HSE06": {"gap_of_a_single_domain_eV": 3.241, "gap_of_the_cell_with_walls_eV": 3.208, "shifts_of_its_valence_and_conduction_edges_eV": [0.04, 0.01]}}, "structure_in_r²SCAN+rVV10": {"about": "The atoms within 5.5 Å of the plane where the domains were joined, in Å.", "cell": [[6.586, 0.0, 0.0], [0.0, 15.629, 0.0], [0.0, 9.015, 36.584]], "atoms": ["Mg 2.854 -1.335 -5.424", "Se 0.273 -1.329 -5.404", "Mg -0.436 7.694 -5.066", "Se 3.567 7.683 -5.069", "Mg 2.854 10.087 -4.378", "Se 0.272 10.096 -4.360", "Mg -0.432 3.487 -4.020", "Se 3.572 3.481 -4.038", "Mg 2.859 5.877 -3.332", "Se 0.277 5.891 -3.332", "Mg -0.430 -0.724 -2.967", "Se 3.573 -0.737 -2.998", "Mg 2.854 1.663 -2.336", "Se 0.246 1.682 -2.286", "Mg -0.431 10.703 -1.923", "Se 3.572 10.684 -1.950", "Mg 2.854 13.083 -1.286", "Se 0.247 13.104 -1.232", "Mg -0.434 6.524 -0.917", "Se 3.542 6.479 -0.904", "Mg 2.857 8.876 -0.231", "Se 0.249 8.905 -0.186", "Mg 0.580 2.287 0.233", "Se 3.188 2.258 0.187", "Mg 3.871 4.639 0.918", "Se -0.105 4.685 0.905", "Mg 0.583 13.710 1.287", "Se 3.190 13.688 1.234", "Mg 3.868 0.461 1.924", "Se -0.135 0.479 1.952", "Mg 0.583 9.500 2.337", "Se 3.191 9.482 2.287", "Mg 3.867 11.887 2.969", "Se -0.136 11.900 2.999", "Mg 0.577 5.286 3.333", "Se 3.159 5.273 3.333", "Mg 3.868 7.677 4.021", "Se -0.135 7.683 4.039", "Mg 0.583 1.077 4.379", "Se 3.165 1.068 4.362", "Mg 3.873 3.469 5.067", "Se -0.130 3.480 5.070", "Mg 0.583 12.499 5.425", "Se 3.164 12.492 5.407"]}, "run_times": ["r²SCAN+rVV10 relaxation of the unit cell in our DFT code, with starts or steps proposed by the learned potential PET-MAD, and its Berry phases, 2 runs (4 atoms): 28 to 45 s each on 8 vCPUs (AMD EPYC).", "r²SCAN+rVV10 relaxations and elastic bands of a clean wall in our DFT code, with starts or steps proposed by the learned potential PET-MAD (140 atoms): 3,072 s on 16 vCPUs (Intel Xeon).", "r²SCAN+rVV10 single points in our DFT code, with a search for lower electronic states (140 atoms): 314 s on 16 vCPUs (Intel Xeon 6975P-C).", "LDA relaxation of the unit cell in our DFT code, with starts or steps proposed by the learned potential PET-MAD, and its Berry phases, 2 runs (4 atoms): 39 to 45 s each on 8 vCPUs (AMD EPYC, Intel Xeon).", "LDA single points in our DFT code, with a search for lower electronic states (140 atoms): 243 s on 16 vCPUs (Intel Xeon).", "HSE06 relaxation of the unit cell in our DFT code, with starts or steps proposed by the learned potential PET-MAD, 2 runs (4 atoms): 22 to 87 s each on 8 vCPUs (AMD EPYC, Intel Xeon).", "HSE06 single points in our DFT code, with a search for lower electronic states (140 atoms): 3,405 s on 16 vCPUs (AMD EPYC).", "r²SCAN relaxation of the unit cell in our DFT code, with starts or steps proposed by the learned potential PET-MAD, and its Berry phases, 2 runs (4 atoms): 65 to 87 s each on 8 vCPUs (Intel Xeon).", "r²SCAN relaxations and elastic bands of a clean wall in our DFT code, with starts or steps proposed by the learned potential PET-MAD (140 atoms): 1,478 s on 16 vCPUs (AMD EPYC 9R45).", "r²SCAN single points in our DFT code, with a search for lower electronic states (140 atoms): 361 s on 16 vCPUs (Intel Xeon).", "PBEsol relaxation of the unit cell in our DFT code, with starts or steps proposed by the learned potential PET-MAD, and its Berry phases, 2 runs (4 atoms): 35 to 66 s each on 8 vCPUs (AMD EPYC, Intel Xeon).", "PBEsol relaxations and elastic bands of a clean wall in our DFT code, with starts or steps proposed by the learned potential PET-MAD (140 atoms): 2,555 s on 16 vCPUs (AMD EPYC 9755).", "PBEsol single points in our DFT code, with a search for lower electronic states (140 atoms): 350 s on 16 vCPUs (AMD EPYC 9755)."]}